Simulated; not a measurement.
{"formula": "Ca4LaAg2", "space_group": "P2_1/m", "property": "Bader charges", "method": {"name": "r²SCAN, with Bader's analysis of the density", "program": "our DFT code", "known_error": "In our tests on over 100 crystals, our DFT code's and VASP's mean charges of an element differed by 0.01 e in the median, and by about 0.3 e at most, in perchlorates, where our DFT code's match a calculation with all the electrons."}, "notes": ["Sites are numbered by element in the order of the structure's list, and are given only where an element's atoms differ by 0.05 e or more.", "A Bader charge is not an oxidation state: in a salt it's usually smaller, and in an alloy it also counts how the atoms share the space.", "Our own script averages the atoms' charges, and gives any maximum of the density on a bond between two like atoms of a non-metal or metalloid to those atoms.", "Electrons between the atoms, as in an electride, count as an atom's unless the density has a maximum there."], "caution": "The crystal's structure or ground state is in some doubt; see the notes after the results.", "structure": {"cell": {"a": 8.466, "b": 6.699, "c": 8.833, "beta": 112.71}, "sites": [["Ca", "2e", 0.1094, 0.25, 0.4793], ["Ca", "2e", 0.8443, 0.25, 0.7594], ["Ca", "4f", 0.2678, 0.5009, 0.9172], ["La", "2e", 0.4904, 0.25, 0.3538], ["Ag", "2e", 0.0879, 0.25, 0.1239], ["Ag", "2e", 0.4811, 0.25, 0.7503]], "relaxed_in": "r²SCAN", "starting_structure": "a calculated one from the Alexandria database"}, "values": {"mean_charges_e": {"Ca": 1.05, "La": 0.66, "Ag": -2.44}, "charges_of_unlike_sites_e": {"Ca1": 1.07, "Ca2": 1.0, "Ca3": 1.08, "Ag1": -2.54, "Ag2": -2.35}, "mean_basin_volumes_Å3": {"Ca": 21.4, "La": 40.2, "Ag": 52.7}}, "ground_state": {"method": "r²SCAN", "program": "our DFT code", "energy_above_hull_meV_per_atom": 87, "magnetic_order": "antiferromagnetic"}, "notes_on_the_results": {"notes": ["The remaining notes are on the crystal's structure and ground state.", "Only some starts reach its moments, and DFT often gives such a metal moments that the real one lacks, so this one's may not be real."]}, "run_times": {"this_property": ["Our DFT code, r²SCAN single point with Bader charges, with its SCF unconverged (28 atoms, 108 k-points, spin-polarised): 8.7 min on 16 vCPUs (Intel Xeon).", "Our DFT code, r²SCAN single point with Bader charges (28 atoms, 108 k-points, spin-polarised): 12 min on 32 vCPUs (Intel Xeon).", "Together these used 8.7 vCPU-hours."]}}